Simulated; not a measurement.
{"formula": "YSc3Zn2", "space_group": "Pmc2_1", "property": "electric field gradients and quadrupole couplings", "method": {"name": "r²SCAN", "program": "dft", "known_error": "In our tests on 74 crystals, 83 quadrupole couplings of various elements lay typically 10% from the measured ones, and within 25% four times in five, though small ones can be far off."}, "notes": ["The gradients are for atoms at rest. Vzz is the tensor's principal value of largest size. A coupling is the size of eQVzz/h, for the isotope's tabulated quadrupole moment Q (Stone, IAEA, INDC(NDS)-0833, 2021). A site's number counts its element's sites in the structure's order."], "caution": "Some of these results are doubtful; see the notes after them.", "structure": {"cell": {"a": 4.709, "b": 8.519, "c": 6.562}, "sites": [["Y", "2a", 0, 0.0556, 0], ["Sc", "2a", 0, 0.3342, 0.3471], ["Sc", "2b", 0.5, 0.1887, 0.6814], ["Sc", "2b", 0.5, 0.4434, 0.0358], ["Zn", "2a", 0, 0.3538, 0.7726], ["Zn", "2b", 0.5, 0.1511, 0.2589]], "relaxed_in": "r²SCAN", "starting_structure": "a calculated one from the Alexandria database"}, "values": {"sites": {"Y": {"Vzz_1e21_V_per_m2": -2.21, "asymmetry": 0.24}, "Sc1": {"Vzz_1e21_V_per_m2": 1.65, "asymmetry": 0.05, "Vzz_axis": "along c (towards a neighbouring Zn)", "isotope": "45Sc", "quadrupole_coupling_size_MHz": 8.77, "highest_NQR_line_MHz": 1.88}, "Sc2": {"Vzz_1e21_V_per_m2": 1.41, "asymmetry": 0.86, "Vzz_axis": "along c (towards a neighbouring Zn)", "isotope": "45Sc", "quadrupole_coupling_size_MHz": 7.49, "highest_NQR_line_MHz": 1.48}, "Sc3": {"Vzz_1e21_V_per_m2": -1.14, "asymmetry": 0.61, "Vzz_axis": "at 76° to its shortest bond (to Zn)", "isotope": "45Sc", "quadrupole_coupling_size_MHz": 6.07, "highest_NQR_line_MHz": 1.25}, "Zn1": {"Vzz_1e21_V_per_m2": -2.69, "asymmetry": 0.65, "isotope": "67Zn", "quadrupole_coupling_size_MHz": 7.94, "highest_NQR_line_MHz": 2.23}, "Zn2": {"Vzz_1e21_V_per_m2": 3.39, "asymmetry": 0.81, "isotope": "67Zn", "quadrupole_coupling_size_MHz": 10.0, "highest_NQR_line_MHz": 2.73}}}, "ground_state": {"method": "r²SCAN", "program": "dft", "energy_above_hull_meV_per_atom": 24, "magnetic_order": "none"}, "notes_on_the_results": {"notes": ["At Y, Zn1 and Zn2, a coarser mesh of k-points may change the gradient by up to a quarter, or by 0.04 × 10²¹ V/m² where it is small.", "Where the asymmetry is near 1, Vzz's sign and axis say little."]}, "run_times": {"this_property": ["r²SCAN single point with electric field gradients, 2 runs (12 atoms): 17 s (360 k-points) and 30 s (700 k-points) on 16 vCPUs (AMD EPYC)."]}}